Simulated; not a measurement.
{"formula": "Sr2Al2Ge2P", "space_group": "C2/m", "property": "plasma frequency and Fermi velocity", "method": {"name": "r²SCAN", "program": "The DFT code and BoltzTraP2 26.3.1", "known_error": "In our tests on 28 metals, its plasma frequencies missed the measured ones by 13% in the median and were mostly too high, most of all in the magnets Fe and FeSn, at 1.7 and 2.6 times the measured."}, "notes": ["BoltzTraP2 interpolated the bands from 418 irreducible k-points. The sums over the Fermi surface are at 300 K, without spin–orbit coupling. The plasma frequency is Drude's, unscreened. All electrons are taken to have one mean free path λ, which isn't calculated. Correlations that make electrons heavier are left out."], "structure": {"cell": {"a": 13.093, "b": 4.224, "c": 7.783, "beta": 127.83}, "sites": [["Sr", "4i", 0.4362, 0, 0.1919], ["Al", "4i", 0.2077, 0, 0.3387], ["Ge", "4i", 0.1725, 0, 0.6377], ["P", "2a", 0, 0, 0]], "relaxed_in": "r²SCAN", "starting_structure": "a calculated one from the Alexandria database"}, "values": {"plasma_frequency_eV": 2.83, "rms_fermi_velocity_1e5_m_per_s": 4.55, "resistivity_times_mean_free_path_1e-16_ohm_m2": 29.7, "lowest_plasma_frequency_eV": 1.59, "highest_plasma_frequency_eV": 4.09, "resistivity_times_mean_free_path_along_best_axis_1e-16_ohm_m2": 15.6, "resistivity_times_mean_free_path_along_worst_axis_1e-16_ohm_m2": 78.5}, "ground_state": {"method": "r²SCAN", "program": "dft", "energy_above_hull_meV_per_atom": 104, "magnetic_order": "none"}, "notes_on_the_results": {"notes": ["The plasma frequency is 4.09 eV at 4° from the normal to the bc plane, 2.20 along b and 1.59 at 4° from c, with a root mean square of 2.83. On their own k-mesh, these sums have 0.36 states per eV and atom at the Fermi level.", "The resistivity times λ is 15.6 × 10⁻¹⁶ Ω m² at 3° from the normal to the bc plane, 41.1 along b and 78.5 at 3° from c, with a harmonic mean of 29.7."]}, "run_times": {"this_property": ["r²SCAN single point with band energies, 3 runs (7 atoms, 288 k-points): from 7 s (bands at 128 k-points) to 19 s (bands at 320 k-points) on 16 vCPUs (Intel Xeon), summing to 45 s.", "BoltzTraP2, band interpolation and Boltzmann transport, 2 runs (7 atoms, 4 bands): 2 s (128 irreducible k-points) and 3 s (418 irreducible k-points) on 4 vCPUs (AMD EPYC).", "Together these used 12 vCPU-minutes."]}}